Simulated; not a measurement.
{"formula": "AgIn4Bi", "space_group": "C2/m", "property": "Bader charges", "method": {"name": "r²SCAN, with Bader's analysis of the density", "program": "our DFT code", "known_error": "In our tests on over 100 crystals, our DFT code's and VASP's mean charges of an element differed by 0.01 e in the median, and by about 0.3 e at most, in perchlorates, where our DFT code's match a calculation with all the electrons."}, "notes": ["Sites are numbered by element in the order of the structure's list, and are given only where an element's atoms differ by 0.05 e or more.", "A Bader charge is not an oxidation state: in a salt it's usually smaller, and in an alloy it also counts how the atoms share the space.", "Our own script averages the atoms' charges, and gives any maximum of the density on a bond between two like atoms of a non-metal or metalloid to those atoms.", "Electrons between the atoms, as in an electride, count as an atom's unless the density has a maximum there.", "The values leave out spin–orbit coupling.", "The remaining notes are on the crystal's structure and ground state.", "The crystal's structure is within 0.1 Å of space group Immm."], "values": {"mean_charges_e": {"Ag": -0.38, "In": 0.18, "Bi": -0.34}, "charges_of_unlike_sites_e": {"In1": 0.15, "In2": 0.22, "In3": 0.17}, "mean_basin_volumes_Å3": {"Ag": 20.6, "In": 25.8, "Bi": 35.1}}, "structure": {"cell": {"a": 15.895, "b": 7.297, "c": 5.878, "beta": 111.32}, "sites": [["Ag", "4i", -0.0009, 0, 0.2611], ["In", "4g", 0, 0.3125, 0], ["In", "4i", 0.1825, 0, 0.1835], ["In", "8j", 0.1141, 0.2887, 0.6127], ["Bi", "4i", 0.2763, 0, 0.7759]], "relaxed_in": "r²SCAN", "starting_structure": "a calculated one from the Alexandria database"}, "ground_state": {"method": "r²SCAN", "program": "our DFT code", "energy_above_hull_meV_per_atom": 109, "magnetic_order": "none"}, "run_times": {"this_property": ["Our DFT code, r²SCAN single point with Bader charges (12 atoms, 336 k-points): 18 s on 16 vCPUs (AMD EPYC)."]}}